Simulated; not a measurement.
{"formula": "SrIn2S4", "space_group": "Fddd", "property": "point defect", "of": {"defect": "Mg on In's site", "site": ["In", "32h", 0.0911, 0, 0.9464]}, "method": {"name": "r²SCAN+rVV10 supercell at one k-point, searched from several starting structures in PBEsol, corrected for its size, and set against HSE06's band edges", "program": "VASP 6.6.1, with our DFT code for the band edges and the permittivity, and pydefect 0.10.1 for the correction", "known_error": "Twenty-four acceptors' levels were 0.26 eV from measured ones on average, and mostly too deep, and localised holes were up to 0.8 eV too deep; formation energies were 0.5 eV off for Schottky and Frenkel pairs, nearly all in halides, and a like calculation of neutral oxygen vacancies was 0.8 eV off."}, "notes": ["The remaining notes are on the crystal's structure and ground state.", "The gap in r²SCAN+rVV10 is typically 20 to 30% too narrow, by our tests."], "caution": "Some of these results are doubtful; see the notes after them.", "structure": {"origin_choice": 2, "cell": {"a": 13.066, "b": 20.901, "c": 21.098}, "sites": [["Sr", "8a", 0.125, 0.125, 0.125], ["Sr", "8b", 0.125, 0.125, 0.625], ["Sr", "16f", 0.125, 0.3717, 0.125], ["In", "32h", 0.0911, 0, 0.9464], ["In", "32h", 0.1242, 0.2507, 0.488], ["S", "32h", -0.0011, 0.0895, 0.9997], ["S", "32h", 0.006, 0.0016, 0.1565], ["S", "32h", 0.0014, 0.0888, 0.5], ["S", "32h", 0.0182, -0.0014, 0.6628]], "relaxed_in": "r²SCAN+rVV10", "starting_structure": "a measured one from the Crystallography Open Database"}, "values": {"host_band_gap_eV": 3.22, "stable_charges": [0, -1], "further_charges_may_be_stable": true, "transition_levels": [{"charges": "0/-1", "above_valence_band_eV": 0.75, "below_conduction_band_eV": 2.47, "kind": "hole localised at the defect"}], "formation_energy_with_fermi_level_at_valence_band_top_eV": {"0": 1.36, "-1": 2.11}, "formation_energy_with_fermi_level_in_mid_gap_eV": 0.5, "growth_for_these_energies": {"favours_the_defect": "most", "chemical_potentials_from_elements_at_0_K_eV": {"Mg": -3.38, "In": -2.03}, "in_equilibrium_with": ["solid SrS from the Materials Project", "solid MgS₂ (structure by analogy)", "solid MgS from the Materials Project"]}, "unpaired_electrons": {"0": 1, "-1": 0}, "capture_of_a_carrier": {"charge_before": 0, "captures": "electron", "zero_phonon_line_eV": 2.47, "relaxation_energy_eV": 0.77, "mean_phonon_energy_meV": 25, "huang_rhys_factor": 30.5, "classical_barrier_to_nonradiative_capture_eV": 0.93, "emission_peak_if_radiative_eV": 1.7, "emission_width_at_300_K_eV": 0.49}}, "ground_state": {"method": "r²SCAN+rVV10", "program": "our DFT code", "energy_above_hull_meV_per_atom": 0, "magnetic_order": "none"}, "notes_on_the_results": {"notes": ["Charges from +1 to −1 were calculated, in a supercell of 56 atoms whose images lie 12.3 Å apart. There, at one mean-value k-point, away from Γ, VASP relaxed ten defect structures with PBEsol, and then, with r²SCAN+rVV10, the best at each charge that the defect held. A relaxation stops, often at its first step in the second functional, once it is predicted to gain under 4 meV more in the first or 8 meV in the second, and that gain is counted. One that runs out of steps may have up to 50 meV left. The size correction (after Kumagai and Oba) uses a static permittivity of 8.1 to 10.9 by axis. Of two sites it is on the one that is lowest at a charge of −1, by 0.07 eV in PBEsol. Its other charges were started only there, and on another site its levels may differ.", "Aligned by the mean electrostatic potential, HSE06's valence-band top lies 0.39 eV below r²SCAN+rVV10's, and its conduction-band bottom 0.17 eV above r²SCAN+rVV10's, whose gap is 2.66 eV with the supercell's settings. Unless it is said below, a deep level stays put while those edges move, so its depth changes by that edge's shift.", "At the level (0/−1) the hole is localised on a pair of S that were 3.75 Å apart. Its energy is taken from the orbital that it empties, in the distorted cell with that orbital filled, since r²SCAN would spread it out, and moves with the valence-band top from r²SCAN to HSE06. It isn't known whether the defect can turn positive, since no starting structure put a second hole into the first one's distortion.", "At a charge of −1, it has 4 S at 2.39 to 2.46 Å, where In had 4 S at 2.42 to 2.51 Å. At a charge of 0 the defect has the localised hole. It is shared by two S, which close from 3.75 to 3.38 Å and hold 42% of its orbital each.", "At a charge of 0 the defect can capture an electron from the conduction-band bottom, which frees 2.47 eV. The atoms then move, by 4.2 amu^½ Å in mass-weighted distance, and give 0.77 eV to phonons, so the emission peaks at 1.70 eV. Of that relaxation, 0.18 eV is the correction for the cell's size, mostly for the ions' polarisation beyond it. The motion and its forces are only those within the cell. By the forces that set off that motion, the phonons' mean energy is 25 meV, and so the Huang–Rhys factor is 30. That makes the band 0.33 eV wide at half its height in the cold, and 0.49 eV at 300 K. The two states' parabolas cross 0.93 eV up, which is the classical barrier to capture without light. Any error in HSE06's gap passes into these energies. Stiff modes rule the phonons' mean energy, so the Huang–Rhys factor is a lower bound. In our tests in GaN, this method's emission peaks were 0.15 to 0.9 eV too low.", "These further numbers aren't settled. A state at a charge of +1 isn't counted, since this method can't put a further, loosely held hole on the same footing as the trapped first one. If it is counted, then by r²SCAN+rVV10's own states, at +1, 0 and −1, without the trapped one, (+1/−1) lies 0.34 eV above the valence-band top.", "With the Fermi level less than 1.11 eV below the conduction-band bottom its energy is below zero, so it would form until it had pushed the Fermi level back.", "Only the nearest neighbours are listed, so longer bonds may be left out. HSE06 often makes so wide a gap too narrow, by a few tenths of an eV or, in the widest, by over 2 eV, so levels may lie further from one edge or both than is given, and one just inside the true gap may be missed. The edges' error also passes into the formation energies of charged states, and of those with a shallow or localised carrier."]}, "run_times": {"this_property": ["Our DFT code, r²SCAN single point, 2 runs (56 atoms): 15 s (2×2×2 k-mesh) and 24 s (3×3×3 k-mesh) on 16 vCPUs (AMD EPYC).", "Our DFT code, r²SCAN single point with band energies, 2 runs (56 atoms, 2×2×2 k-mesh): 33 s (bands at 11 k-points) and 68 s (bands at 36 k-points) on 16 vCPUs (AMD EPYC).", "Our DFT code, HSE06 single point with band energies (56 atoms, 4 k-points, bands at 2 k-points): 4.2 min on 32 vCPUs (AMD EPYC).", "Our DFT code, r²SCAN single point with band energies (56 atoms, 3×3×3 k-mesh, bands at 4 k-points): 26 s on 16 vCPUs (AMD EPYC).", "Our DFT code, r²SCAN DFPT Γ-point phonons, permittivity and Born charges with their ground state (56 atoms, 16 k-points, further k-points of its own for the field's response): 10 min on 16 vCPUs (AMD EPYC).", "pydefect, finite-size charge corrections, 17 runs: 2 to 4 s each on 4 vCPUs, summing to 45 s.", "Its runs, timed or not, include those on the perfect crystal, and any on an element, but not those behind its hull of competing phases."]}}